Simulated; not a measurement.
{"formula": "Cs2NiO2", "space_group": "I4/mmm", "property": "Bader charges", "method": {"name": "r²SCAN+U+rVV10 (U = 2.4 eV on Ni), with Bader's analysis of the density", "program": "our DFT code", "known_error": "In our tests on over 100 crystals, our DFT code's and VASP's mean charges of an element differed by 0.01 e in the median, and by about 0.3 e at most, in perchlorates, where our DFT code's match a calculation with all the electrons."}, "notes": ["A Bader charge is not an oxidation state: in a salt it's usually smaller, and in an alloy it also counts how the atoms share the space.", "Our own script averages the atoms' charges, and gives any maximum of the density on a bond between two like atoms of a non-metal or metalloid to those atoms.", "The remaining notes are on the crystal's structure and ground state.", "In our tests on oxides, the gap in r²SCAN with a U missed measured ones by 0.5 eV on average, and was about as often too wide as too narrow.", "r²SCAN+U+rVV10 can choose the wrong magnetic order, or give one to a crystal that really has none."], "structure": {"cell": {"a": 4.336, "c": 13.553}, "sites": [["Cs", "4e", 0, 0, 0.3477], ["Ni", "2a", 0, 0, 0], ["O", "4e", 0, 0, 0.1248]], "relaxed_in": "r²SCAN+U+rVV10 (U = 2.4 eV on Ni)", "starting_structure": "a calculated one from the Materials Project"}, "values": {"mean_charges_e": {"Cs": 0.82, "Ni": 0.74, "O": -1.19}, "mean_basin_volumes_Å3": {"Cs": 35.3, "Ni": 21.6, "O": 17.7}}, "ground_state": {"method": "r²SCAN+U+rVV10", "program": "our DFT code", "energy_above_hull_meV_per_atom": 0, "magnetic_order": "antiferromagnetic"}, "run_times": {"this_property": ["Our DFT code, r²SCAN+U+rVV10 single point with Bader charges (10 atoms, 144 k-points, spin-polarised): 20 s on 16 vCPUs (AMD EPYC)."]}}